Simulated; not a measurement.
{"formula": "LaPd4Cu", "space_group": "P-6m2", "property": "electric field gradients and quadrupole couplings", "method": {"name": "r²SCAN", "program": "our DFT code", "known_error": "In our tests on 74 crystals, 83 quadrupole couplings of various elements lay typically 10% from the measured ones, and within 25% four times in five, though small ones can be far off."}, "notes": ["The gradients are for atoms at rest. Vzz is the tensor's principal value of largest size. A coupling is the size of eQVzz/h, for the isotope's tabulated quadrupole moment Q (Stone, IAEA, INDC(NDS)-0833, 2021). A site's number counts its element's sites in the structure's order."], "caution": "Some of these results are doubtful; see the notes after them.", "values": {"sites": {"La": {"Vzz_1e21_V_per_m2": 8.69, "asymmetry": 0.0, "isotope": "139La", "quadrupole_coupling_size_MHz": 43.3, "highest_NQR_line_MHz": 9.28}, "Pd1": {"Vzz_1e21_V_per_m2": -8.41, "asymmetry": 0.0, "isotope": "105Pd", "quadrupole_coupling_size_MHz": 134, "highest_NQR_line_MHz": 40.3}, "Pd2": {"Vzz_1e21_V_per_m2": -8.63, "asymmetry": 0.99, "isotope": "105Pd", "quadrupole_coupling_size_MHz": 138, "highest_NQR_line_MHz": 36.5}, "Cu": {"Vzz_1e21_V_per_m2": -5.33, "asymmetry": 0.0, "Vzz_axis": "along c", "isotope": "63Cu", "quadrupole_coupling_size_MHz": 28.3, "highest_NQR_line_MHz": 14.2}}}, "structure": {"cell": {"a": 5.363, "c": 4.317}, "sites": [["La", "1a", 0, 0, 0], ["Pd", "1c", "1/3", "2/3", 0], ["Pd", "3k", 0.5022, 0.4978, 0.5], ["Cu", "1e", "2/3", "1/3", 0]], "relaxed_in": "r²SCAN", "starting_structure": "a guess, made by putting other elements into another crystal's structure, and relaxing or resizing it with learned potentials"}, "ground_state": {"method": "r²SCAN", "program": "our DFT code", "energy_above_hull_meV_per_atom": 41, "magnetic_order": "none"}, "notes_on_the_results": {"notes": ["By Löwdin's projections, Cu's d orbitals hold 9.75 electrons, and dxy + dx²−y² − (dxz + dyz)/2 − dz² is +0.02, with z along the axis of Vzz. These counts move charge from anions to cations, so they compare only between sites with like neighbours, and to about 0.03 electron. A positive imbalance makes Vzz more positive, but uneven p orbitals, which aren't counted, often outweigh it.", "The gradient at Pd1 and Pd2 is what is left of large parts that cancel. In our repeats of gradients over 0.3 × 10²¹ V/m² that passed our other checks, our DFT code's and VASP's sizes differed by over a quarter at 3 of 36 sites of Pd and 12 of 55 of Pt.", "At La, Pd1 and Pd2, a coarser mesh of k-points may change the gradient by up to a quarter, or by 0.04 × 10²¹ V/m² where it is small.", "Where the asymmetry is near 1, Vzz's sign and axis say little.", "The remaining notes are on the crystal's structure and ground state.", "The crystal lies 41 meV per atom above another structure of this formula, one built by analogy with a form of NdNi₄Cu, in space group Cmmm."]}, "run_times": {"this_property": ["Our DFT code, r²SCAN single point with electric field gradients, 2 runs (6 atoms): 60 s (2,160 k-points) and 1.9 min (4,275 k-points) on 4 vCPUs (Intel Xeon).", "Our DFT code, r²SCAN single point (6 atoms, 972 k-points): 59 s on 4 vCPUs (Intel Xeon).", "Together these used 16 vCPU-minutes."]}}